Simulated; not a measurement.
{"formula": "CoFeSe4", "space_group": "P2_1/c", "property": "relaxed structure and formation energy", "method": {"name": "r²SCAN", "program": "dft", "known_error": "On magnetic metals in our tests, it missed measured formation enthalpies by 0.08 eV per atom and volumes by 2% on average. Its competing phases and elements may have used any of our builds. Put on one zero, their energies agreed within 0.13 meV per atom in nine of ten, but about one magnetic run in fifty ended in another state."}, "notes": ["A learned potential took the relaxation's first steps, and DFT finished it. No distortion of lower symmetry was looked for, except any that an order of spins or orbitals brings, so the crystal may be unstable against one.", "The hull is built from a list of measured and predicted phases of these elements, in the same method. Most of those were relaxed by a learned potential and then loosely by DFT, which in a few left the potential's cell as it was.", "In our tests the cohesive energies of 22 transition metals missed by 0.4 eV per atom on average, and a compound carries its elements' errors in proportion.", "The states at the Fermi level are averaged over about 0.1 eV.", "A label such as Se1 counts that element's sites, in the structure's order.", "Our list of phases has no other structure of this formula, so none was compared.", "Without a U, r²SCAN can turn an insulating sulfide or selenide with moments into a metal, as r²SCAN did GaV₄S₈ in our tests, though most such metals had no gap in HSE06 either.", "r²SCAN can give a metal moments that are too large, or that the real one lacks, and can choose the wrong order."], "structure": {"cell": {"a": 5.818, "b": 5.845, "c": 5.837, "beta": 90.02}, "sites": [["Co", "2a", 0, 0, 0], ["Fe", "2d", 0.5, 0, 0.5], ["Se", "4e", 0.1251, 0.118, 0.3835], ["Se", "4e", 0.3831, 0.624, 0.376]], "relaxed_in": "r²SCAN", "before_relaxation": {"source": "a calculated one from the Alexandria database", "space_group": "P2_1/c", "cell": {"a": 5.804, "b": 5.815, "c": 5.811, "beta": 90.12}, "sites": [["Co", "2a", 0, 0, 0], ["Fe", "2d", 0.5, 0, 0.5], ["Se", "4e", 0.1293, 0.1251, 0.3761], ["Se", "4e", 0.3769, 0.6279, 0.3716]]}}, "values": {"formation_energy_eV_per_atom": -0.284, "energy_above_hull_meV_per_atom": 44, "cohesive_energy_eV_per_atom": 3.53, "band_gap_eV": 0.0, "states_at_fermi_level_per_eV_per_atom": 0.28, "unenhanced_sommerfeld_coefficient_mJ_per_K2_per_mol_of_atoms": 0.67, "density_g_per_cm3": 7.21, "volume_Å3_per_atom": 16.54, "magnetic_order": "ferromagnetic", "kind_of_order_is_decided_in_this_method": true, "net_moment_μB_per_formula_unit": 1.0, "dimensions_of_bonding": 3, "is_polar": false, "nearest_neighbours_Å": {"Fe–Se": 2.39, "Co–Se": 2.45}, "neighbours": {"Co": "6 Se at 2.45 Å [CoSe₆ octahedron, angles 85 to 95°]", "Fe": "6 Se (2 at 2.39 and 4 at 2.41 Å) [FeSe₆ octahedron, angles 85 to 95°]", "Se1": "1 Fe at 2.39 Å, 1 Se at 2.42 Å and 2 Co at 2.45 Å", "Se2": "2 Fe at 2.41 Å, 1 Co at 2.45 Å and 1 Se at 2.46 Å"}, "lowest_mixture_of_other_formulas": [{"formula": "CoSe2", "space_group": "Pnnm", "share_of_atoms": 0.5, "formation_energy_eV_per_atom": -0.335, "structure_is_from": "the Materials Project"}, {"formula": "Fe4Se5", "space_group": "P4/n", "share_of_atoms": 0.375, "formation_energy_eV_per_atom": -0.429, "structure_is_from": "our own calculations"}, {"formula": "Se", "share_of_atoms": 0.125}], "energy_above_that_mixture_meV_per_atom": 44}, "notes_on_the_results": {"notes": ["Through its 6 Se, Co shares corners with 4 Co (Co–Se–Co 115°) and 8 Fe. Through its 6 Se, Fe shares corners with 8 Co and 4 Fe (Fe–Se–Fe 118°).", "The formation energy is relative to ferromagnetic fcc Co (lower in r²SCAN than its usual form), ferromagnetic bcc Fe and trigonal Se.", "It has no gap, as the valence and conduction bands overlap, by at least 0.27 eV."]}, "run_times": {"relaxation_and_ground_state": ["The learned potential PET-OMat, first guess at the structure, which DFT may not use (12 atoms): 9 s on 4 vCPUs (AMD EPYC).", "r²SCAN single point (12 atoms, 48 k-points, spin-polarised): 33 s on 4 vCPUs (Intel Xeon).", "r²SCAN single point, 27 runs: from 10 s (12 atoms, 250 k-points, light settings) to 2.3 min (48 atoms, 140 k-points, spin-polarised) on 16 vCPUs, summing to 27 min.", "r²SCAN relaxation, 6 runs (spin-polarised): from 55 s (12 atoms, 180 k-points, 8 steps) to 6.7 min (48 atoms, 140 k-points, 5 steps) on 16 vCPUs (Intel Xeon), summing to 16 min.", "r²SCAN single point with band energies, 3 runs (12 atoms, 560 k-points, spin-polarised): from 55 s (bands at 15 k-points) to 90 s (bands at 320 k-points) on 16 vCPUs (Intel Xeon), summing to 3.4 min.", "Together these used 12 vCPU-hours."]}}